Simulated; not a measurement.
{"formula": "MgZnAl4", "space_group": "Pmmm", "property": "Bader charges", "method": {"name": "r²SCAN, with Bader's analysis of the density", "program": "our DFT code", "known_error": "In our tests on over 100 crystals, our DFT code's and VASP's mean charges of an element differed by 0.01 e in the median, and by about 0.3 e at most, in perchlorates, where our DFT code's match a calculation with all the electrons."}, "notes": ["Sites are numbered by element in the order of the structure's list, and are given only where an element's atoms differ by 0.05 e or more.", "A Bader charge is not an oxidation state: in a salt it's usually smaller, and in an alloy it also counts how the atoms share the space.", "Our own script averages the atoms' charges, and gives any maximum of the density on a bond between two like atoms of a non-metal or metalloid to those atoms.", "Electrons between the atoms, as in an electride, count as an atom's unless the density has a maximum there."], "structure": {"cell": {"a": 2.913, "b": 3.987, "c": 8.655}, "sites": [["Mg", "1a", 0, 0, 0], ["Zn", "1h", 0.5, 0.5, 0.5], ["Al", "2q", 0, 0, 0.341], ["Al", "2t", 0.5, 0.5, 0.1837]], "relaxed_in": "r²SCAN", "starting_structure": "a calculated one from the Alexandria database"}, "values": {"mean_charges_e": {"Mg": 1.5, "Zn": -0.56, "Al": -0.24}, "charges_of_unlike_sites_e": {"Al1": 0.11, "Al2": -0.58}, "mean_basin_volumes_Å3": {"Mg": 6.3, "Zn": 17.5, "Al": 19.2}}, "ground_state": {"method": "r²SCAN", "program": "our DFT code", "energy_above_hull_meV_per_atom": 83, "magnetic_order": "none"}, "run_times": {"this_property": ["Our DFT code, r²SCAN single point with Bader charges (6 atoms, 864 k-points): 14 s on 4 vCPUs (Intel Xeon)."]}}